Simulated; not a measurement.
{"formula": "Dy4GaSbS9", "space_group": "Aea2", "property": "relaxed structure and ground state", "method": {"name": "MS2", "program": "VASP 6.6.1", "in_general": "The crystal is relaxed with density functional theory in VASP, a plane-wave PAW code, using MS2, a meta-GGA functional, with spin. DFT starts from a learned potential's guess (PET-MAD or PET-OMat) where that lies near the starting structure, and from the starting structure too where the guess goes far. A few collinear magnetic orders are tried wherever a moment survives, and the relaxation keeps the starting symmetry unless such an order lowers it. All this is at 0 K, for perfectly ordered crystals, without zero-point energy, spin–orbit coupling, a Hubbard U or long-range dispersion forces. VASP gives the energies, forces and stresses, and our own optimiser moves the atoms and the cell, with the stress corrected for the finite cutoff. In our tests, runs on one structure settled in states up to 0.17 eV per atom apart, and volumes were up to 8% too small.", "caveats": ["Holding 4f in the core can leave false steps in formation energy against La and Lu, which keep it in the valence. We haven't measured them in MS2. A frozen 4f shell overstates the lanthanides' contraction. In our r²SCAN tests against measured cells, insulators' volumes were typically 2% too large with Pr or Nd and 1 to 2% too small with Dy to Tm, against 0.5% too large with Y, La or Lu.", "Our PAW files hold the 4f electrons of Dy in the core, as those of a trivalent ion, so its 4f moments and levels are left out unless a method treats that shell by name."]}, "notes": ["Dy is calculated as trivalent, with its 4f electrons held in the core, so their moment and levels are left out.", "Holding 4f in the core can leave false steps in formation energy against La and Lu, which keep it in the valence. We haven't measured them in MS2. A frozen 4f shell overstates the lanthanides' contraction. In our r²SCAN tests against measured cells, insulators' volumes were typically 2% too large with Pr or Nd and 1 to 2% too small with Dy to Tm, against 0.5% too large with Y, La or Lu."], "structure": {"cell": {"a": 13.433, "b": 13.73, "c": 14.035}, "sites": [["Dy", "8b", 0.0999, 0.172, 0], ["Dy", "8b", 0.1041, 0.1093, 0.4528], ["Dy", "8b", 0.1858, 0.1661, 0.7194], ["Dy", "8b", 0.1877, 0.3907, 0.4927], ["Ga", "8b", 0.0909, 0.3946, 0.2282], ["Sb", "8b", 0.1131, 0.4165, 0.763], ["S", "4a", 0, 0, 0.0085], ["S", "4a", 0, 0, 0.6345], ["S", "8b", 0.014, 0.195, 0.8203], ["S", "8b", 0.0689, 0.2539, 0.5753], ["S", "8b", 0.0824, 0.0935, 0.2565], ["S", "8b", 0.0991, 0.4086, 0.9377], ["S", "8b", 0.1897, 0.3002, 0.1326], ["S", "8b", 0.1974, 0.4874, 0.3173], ["S", "8b", 0.244, 0.2331, 0.3871], ["S", "8b", 0.2467, 0.0579, 0.0717]], "relaxed_in": "MS2", "starting_structure": "a measured one from the Crystallography Open Database", "before_relaxation": {"space_group": "Aea2", "cell": {"a": 13.476, "b": 13.81, "c": 14.011}, "sites": [["Dy", "8b", 0.1007, 0.1714, 0], ["Dy", "8b", 0.1037, 0.1111, 0.448], ["Dy", "8b", 0.183, 0.1655, 0.717], ["Dy", "8b", 0.1869, 0.3905, 0.4901], ["Ga", "8b", 0.0917, 0.3945, 0.2268], ["Sb", "8b", 0.113, 0.4199, 0.7597], ["S", "4a", 0, 0, 0.0085], ["S", "4a", 0, 0, 0.6344], ["S", "8b", 0.0104, 0.1956, 0.8212], ["S", "8b", 0.0681, 0.2534, 0.5738], ["S", "8b", 0.0818, 0.0944, 0.2499], ["S", "8b", 0.0991, 0.4103, 0.9335], ["S", "8b", 0.1902, 0.301, 0.1311], ["S", "8b", 0.1966, 0.4888, 0.3156], ["S", "8b", 0.2453, 0.2338, 0.3845], ["S", "8b", 0.2485, 0.0574, 0.0693]]}}, "values": {"volume_Å3_per_atom": 21.57, "density_g_per_cm3": 5.8, "formation_energy_eV_per_atom": -1.669, "band_gap_eV": 2.5, "least_direct_gap_eV": 2.57, "magnetic_order_without_4f_moments": "none"}, "measured": ["Measured at an unlisted temperature: a = 13.476 Å, b = 13.810 Å and c = 14.011 Å (Chen et al., Journal of the American Chemical Society, 2011; COD 4105843). The relaxed volume is 0.7% smaller. In the measured cell, the relaxed fractional coordinates put every atom within 0.07 Å of its measured place."], "notes_on_the_results": {"notes": ["Relaxed Dy₄GaSbS₉: space group Aea2, 60 atoms in the primitive cell, 21.57 Å³ per atom, 5.80 g/cm³", "Neighbours: Dy1 has 7 S (6 at 2.70 to 2.83 and 1 at 3.36 Å) [2 more S at 3.77 to 3.84 Å]. Dy2 has 7 S (6 at 2.67 to 2.78 and 1 at 3.27 Å) [2 more S at 3.63 to 3.68 Å]. Dy3 has 8 S (6 at 2.70 to 2.83 and 2 at 3.31 to 3.58 Å). Dy4 has 7 S at 2.67 to 2.98 Å [1 more S at 3.82 Å]. Ga has 4 S (1 at 2.27, 2 at 2.29 and 1 at 2.31 Å) [GaS₄ tetrahedron, angles 106 to 113°]. Sb has 4 S at 2.46 to 2.83 Å [SbS₄, all to one side, with angles of 79 to 158°]. S1 has 4 Dy (2 at 2.72 and 2 at 2.94 Å). S2 has 2 Ga at 2.31 Å (110° apart) and 4 Dy (2 at 3.27 and 2 at 3.58 Å). S3 has 1 Ga at 2.27 Å and 2 Dy at 2.74 and 2.79 Å. S4 and S9 have 4 Dy at 2.67 to 2.83 Å. S5 has 2 Sb at 2.47 and 2.63 Å and 2 Dy at 2.78 and 3.31 Å. S6 has 1 Sb at 2.46 Å and 4 Dy (3 at 2.75 to 2.98 and 1 at 3.36 Å). S7 has 1 Ga at 2.29 Å and 3 Dy (1 at 2.77, 1 at 2.83 and 1 at 2.85 Å). S8 has 1 Ga at 2.29 Å, 2 Dy at 2.80 and 2.82 Å and 1 Sb at 2.83 Å. S10 has 4 Dy (1 at 2.67, 1 at 2.70 and 2 at 2.71 Å). The shortest Dy–Sb distance is 3.63 Å, Ga–Ga 3.79 Å, Sb–Sb 3.81 Å, Dy–Ga 3.81 Å and Dy–Dy 3.96 Å.", "Formation energy: −1.669 eV per atom, from hcp Dy (space group P6_3/mmc), α-Ga (space group Cmce), rhombohedral Sb (space group R-3m) and orthorhombic S₈ (space group Fddd).", "Magnetism: no moments survive from a start with parallel spins. Dy's 4f moment is left out, since its 4f electrons are held in the core.", "Band gap (MS2): 2.50 eV, indirect, from a point near k = (0.33, 0, 0) to the zone-boundary point k = (0, 0, 1). The least direct gap is 2.57 eV, at a point near k = (0.22, 0, 0). Here k is in the reciprocal axes of the conventional cell."]}, "run_times": {"this_calculation": ["The learned potential PET-OMat, first guess at the structure, which DFT may not use (60 atoms): 9 s on 4 vCPUs (Intel Xeon).", "VASP, MS2 single point, 2 runs (60 atoms): 22 min (4 k-points, spin-polarised, light settings) and 36 min (3×3×3 k-mesh) on 16 vCPUs (AMD EPYC).", "The learned potential PET-OMat, finite-difference Hessian to precondition DFT's relaxation (60 atoms): 17 s on 4 vCPUs (Intel Xeon).", "VASP, MS2 relaxation (60 atoms, 4 k-points, 4 steps): 26 min on 32 vCPUs (Intel Xeon).", "VASP, MS2 single point with band energies (60 atoms, 8 k-points, bands at 78 k-points): 2.1 h on 32 vCPUs (Intel Xeon).", "Together these used 96 vCPU-hours."]}}